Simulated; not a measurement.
{"formula": "Ge2ON2", "space_group": "Cmc2_1", "property": "second-order optical susceptibility", "method": {"name": "r²SCAN perturbation theory to third order, for the electrons at low frequency with the ions held", "program": "Our DFT code, with our own scripts for the figures over directions", "known_error": "In our tests on 17 crystals with gaps over 1.5 eV in r²SCAN, a main entry was typically 15% from the one measured with infrared light and at worst 3 times it, in NaNO₂, and small entries were far rougher."}, "notes": ["The response has local fields but no excitons, and keeps r²SCAN's own gap, which is about 3.4 eV on its k-mesh, though a mesh can miss the band edges.", "d is half of χ⁽²⁾, in Voigt's notation with x, y and z along a, b and c. Symmetry, and Kleinman's at low frequency, gives the entries that aren't listed, and all change sign in the inverted crystal.", "A powder's d is Kurtz and Perry's root mean square over orientations, which ignores phase matching. The largest d is a size, without its sign.", "The remaining notes are on the crystal's structure and ground state.", "The gap in r²SCAN is typically 20 to 30% too narrow, by our tests."], "caution": "The crystal's structure or ground state is in some doubt; see the notes after the results.", "structure": {"cell": {"a": 9.33, "b": 5.775, "c": 5.124}, "sites": [["Ge", "8b", 0.1751, 0.1542, 0], ["O", "4a", 0, 0.2404, 0.0817], ["N", "8b", 0.2083, 0.1283, 0.6508]], "relaxed_in": "r²SCAN", "starting_structure": "a measured one from the Crystallography Open Database"}, "values": {"powder_d_pm_per_V": 2.71, "largest_d_with_pump_and_harmonic_polarised_alike_pm_per_V": 5.61, "light_polarised_for_that_d": "along c", "d_pm_per_V": {"d33": -5.62, "d31": 2.56, "d32": 1.78}, "refractive_indices_for_light_polarised": {"along a": 1.897, "along b": 1.966, "along c": 2.01}, "miller_ratio_pm_per_V": 0.119}, "measured": ["Measured on Ge2N2O (phase not stated): refractive index 1.8 (film, GeO2 layer nitrided by long ammonia anneal)."], "ground_state": {"method": "r²SCAN", "program": "our DFT code", "energy_above_hull_meV_per_atom": 4, "magnetic_order": "none"}, "notes_on_the_results": {"notes": ["Miller's ratio is the powder's d over the cube of the mean linear susceptibility. The run bounds its own numerical error at 0.01 pm/V in an entry of d.", "The remaining notes are on the crystal's structure and ground state.", "Only estimates put some other structures of this formula higher, so one may still be lower. They rest partly on a stored DFT result in VASP's r²SCAN, shifted by a fit to the scale of our DFT code's r²SCAN, and partly on structures that a learned potential relaxed, and DFT didn't."]}, "run_times": {"this_property": ["Our DFT code, r²SCAN DFPT Raman tensors and χ⁽²⁾ with their ground state (10 atoms, 3×3×3 k-mesh, 6×6×6 k-mesh for the density and further k-points of its own for the field's response): 46 s on 16 vCPUs (AMD EPYC)."]}}